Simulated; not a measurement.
{"formula": "FeAsTe", "space_group": "P2_1/c", "property": "lattice thermal conductivity", "of": {"temperature_K": 600}, "method": {"name": "the phonons' Boltzmann equation with three-phonon, four-phonon and isotope scattering, and wave-like tunnelling between branches, on forces from r²SCAN", "program": "The DFT code, phono3py 4.13 and FourPhonon 1.3, with our own scripts for the force constants", "known_error": "In our test of r²SCAN near 300 K on 44 crystals that are bonded in three dimensions, it lay typically 13% above single crystals' measured values and 50% above polycrystals', and one in ten was off by a factor of 2."}, "notes": ["The crystal is taken as perfectly ordered, and any mixing of its elements on one kind of site, as in a solid solution, would usually lower the conductivity, and greatly if their masses differ widely.", "The conductivity is a mean over directions, for the perfect lattice as it is at 0 K, whether or not that survives to this temperature.", "The force constants were fitted to the forces in 118 randomly displaced supercells, with Born charges found by perturbation theory with r²SCAN.", "The strongest bonds set the cubic forces' share, which says little of a loosely held atom.", "The carriers' medians are weighted by the heat that each mode carries, and that of the free path needn't be the product of the other two. These medians follow whichever modes still carry the heat, so more scattering can raise them.", "Branches are counted from the lowest at each wavevector.", "The phonons' mesh has 729 wavevectors, and a listed mode's share of the heat is that of all its equivalent wavevectors together. The modes nearest Γ also stand for the longer waves that the mesh misses, so their shares, and those of the lowest frequencies, depend on the mesh.", "Tunnelling between branches is in the conductivity, and is left out of the shares of the heat and of the medians.", "The grains' walls are taken to scatter every phonon. The values by axis within one grain have the bulk crystal's tunnelling.", "Wavevectors q are in the reciprocal axes of the conventional cell.", "The values leave out spin–orbit coupling."], "caution": "The crystal's structure or ground state is in some doubt; see the notes after the results.", "structure": {"cell": {"a": 6.202, "b": 6.102, "c": 6.227, "beta": 114.13}, "sites": [["Fe", "4e", 0.2146, 0.0094, 0.2077], ["As", "4e", 0.143, 0.1478, 0.8376], ["Te", "4e", 0.3464, 0.6285, 0.1342]], "relaxed_in": "r²SCAN", "starting_structure": "a calculated one from the Materials Project"}, "values": {"conductivity_W_per_m_K": 8.5, "conductivity_by_axis_W_per_m_K": {"a": 8.3, "b": 8.8, "c": 9.2}, "principal_conductivities_W_per_m_K": [7.3, 8.8, 9.5], "isotopically_pure_conductivity_W_per_m_K": 8.7, "conductivity_in_100_nm_grains_W_per_m_K": 5.6, "conductivity_by_axis_within_one_100_nm_grain_W_per_m_K": {"a": 5.3, "b": 5.9, "c": 6.0}, "frequency_below_which_heat_is_carried_in_100_nm_grains_cm-1": {"50%": 86, "90%": 170}, "percent_of_heat_by_the_lowest_three_branches_in_100_nm_grains": 71, "lattice_thermal_diffusivity_mm2_per_s": 3.8, "isochoric_heat_capacity_MJ_per_m3_K": 2.26, "heat_carriers": {"median_free_path_nm": 43, "median_speed_km_per_s": 3.0, "median_lifetime_ps": 14, "percent_of_heat_capacity_that_carries_half_the_heat": 1.6}, "frequency_below_which_heat_is_carried_cm-1": {"50%": 75, "90%": 137}, "percent_of_heat_by_frequency_cm-1": {"0 to 20": 1, "20 to 40": 19, "40 to 60": 16, "60 to 80": 20, "80 to 100": 18, "100 to 120": 12, "120 to 140": 4, "140 to 160": 2, "160 to 180": 2, "180 to 200": 2, "over 200": 3}, "percent_of_heat_by_branch": {"1": 32, "2": 23, "3": 25, "4": 4, "5": 4, "6": 2, "7 to 36": 11}, "modes_that_carry_the_most_heat": [{"branch": 3, "at": "q = (1/9, 0, −1/9)", "equivalent_wavevectors": 2, "frequency_cm-1": 39, "speed_km_per_s": 5.5, "lifetime_ps": 52, "percent_of_heat": 1.9}, {"branch": 1, "at": "q = (0, 0, 1/9)", "equivalent_wavevectors": 2, "frequency_cm-1": 21, "speed_km_per_s": 3.3, "lifetime_ps": 120, "percent_of_heat": 1.4}, {"branch": 1, "at": "q = (1/9, 0, 0)", "equivalent_wavevectors": 2, "frequency_cm-1": 20, "speed_km_per_s": 3.1, "lifetime_ps": 130, "percent_of_heat": 1.4}, {"branch": 3, "at": "q = (0, 1/9, 0)", "equivalent_wavevectors": 2, "frequency_cm-1": 36, "speed_km_per_s": 5.8, "lifetime_ps": 36, "percent_of_heat": 1.4}, {"branch": 1, "at": "q = (0, 1/9, 0)", "equivalent_wavevectors": 2, "frequency_cm-1": 19, "speed_km_per_s": 3.1, "lifetime_ps": 120, "percent_of_heat": 1.3}, {"branch": 3, "at": "q = (0, 1/9, 1/9)", "equivalent_wavevectors": 4, "frequency_cm-1": 50, "speed_km_per_s": 5.5, "lifetime_ps": 22, "percent_of_heat": 1.3}, {"branch": 3, "at": "q = (1/9, 1/9, 0)", "equivalent_wavevectors": 4, "frequency_cm-1": 49, "speed_km_per_s": 5.4, "lifetime_ps": 23, "percent_of_heat": 1.3}, {"branch": 3, "at": "q = (1/9, 1/9, −1/9)", "equivalent_wavevectors": 4, "frequency_cm-1": 55, "speed_km_per_s": 5.7, "lifetime_ps": 20, "percent_of_heat": 1.3}], "heat_capacity_weighted_anharmonic_linewidth_percent_of_frequency": 0.81, "cubic_forces_at_classical_thermal_displacements_percent_of_harmonic": 16, "four_phonon_percent_of_heat_carrying_phonons_scattering": 4, "tunnelling_percent_of_conductivity": 2}, "ground_state": {"method": "r²SCAN", "program": "dft", "energy_above_hull_meV_per_atom": 0, "magnetic_order": "none"}, "notes_on_the_results": {"notes": ["The direction of the lowest principal value lies 20° from the normal to b and c.", "The conductivity would be 5% higher without four-phonon scattering, and 1% lower in the relaxation-time approximation.", "Our own correction for the longest sound waves, which phono3py's mesh samples poorly, gives 10% of the conductivity.", "By the fitted force constants, the lowest optical mode at Γ is 102 cm⁻¹, with 71% of its kinetic energy on Te and 24% on As; and the lowest mode of the waves that double the cell, at q = (1/2, 0, 0), is 73 cm⁻¹, moving the atoms mostly along c, with 48% of its kinetic energy on Te, 34% on As and 18% on Fe.", "A separate calculation of its harmonic spectrum, by frozen waves, found no imaginary mode at its own wavevectors.", "The remaining notes are on the crystal's structure and ground state.", "Without spin–orbit coupling, a narrow gap in r²SCAN of a compound of Sb, Te, Hg or Tl can be too wide as well as too narrow."]}, "run_times": {"this_property": ["Drawing of randomly displaced supercells: 2 s on 4 vCPUs (Intel Xeon).", "r²SCAN single point, 88 runs: from 14 s (48 atoms, 2×2×2 k-mesh) to 68 s (60 atoms, 16 k-points) on 16 vCPUs (AMD EPYC), summing to 37 min.", "r²SCAN single point, 34 runs: from 25 s (36 atoms, 2×2×2 k-mesh) to 54 s (36 atoms, 12 k-points) on 4 vCPUs (AMD EPYC), summing to 22 min.", "r²SCAN DFPT permittivity and Born charges with their ground state (12 atoms, 5×5×5 k-mesh, further k-points of its own for the field's response): 38 s on 16 vCPUs (AMD EPYC).", "phono3py and FourPhonon, phonon Boltzmann transport with three-phonon scattering and randomly sampled four-phonon processes, after a fit of force constants to given forces (12 atoms, 729 three-phonon q-points): 7.0 min on 16 vCPUs (AMD EPYC).", "Together these used 13 vCPU-hours."]}}